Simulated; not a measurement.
{"formula": "Al2Ge2O7", "space_group": "C2/c", "property": "band gap under pressure", "method": {"name": "r²SCAN, from cells of slightly less and more volume with the shape and atoms relaxed, at 0 K", "program": "dft", "known_error": "In our tests of r²SCAN on nine mostly stiff crystals without moments, the gap's dE/d ln V was on average 1.0 eV from the measured one and its dE/dP 7 meV per GPa, though a soft crystal's error per GPa can be many times that."}, "notes": ["The remaining notes are on the crystal's structure and ground state.", "The gap in r²SCAN is typically 20 to 30% too narrow, by our tests."], "structure": {"cell": {"a": 7.159, "b": 7.741, "c": 9.715, "beta": 110.49}, "sites": [["Al", "8f", 0.1707, 0.0769, 0.4788], ["Ge", "8f", 0.2407, 0.2517, 0.7946], ["O", "4e", 0, 0.6659, 0.25], ["O", "8f", 0.1008, 0.0831, 0.1026], ["O", "8f", 0.2111, 0.2723, 0.3714], ["O", "8f", 0.2133, 0.4313, 0.1014]], "relaxed_in": "r²SCAN", "starting_structure": "a measured one from the Crystallography Open Database"}, "values": {"gap_slope_with_pressure_meV_per_GPa": 61.8, "gap_slope_with_log_volume_eV": -7.14, "least_direct_gap_slope_with_log_volume_eV": -7.14, "hydrostatic_bulk_modulus_GPa": 115}, "ground_state": {"method": "r²SCAN", "program": "dft", "energy_above_hull_meV_per_atom": 28, "band_gap_eV": 4.44, "magnetic_order": "none"}, "notes_on_the_results": {"notes": ["With 2% less and more volume (steps of 0.02 in ln V), and the shape and atoms relaxed, the pressure changes by +2.37 and −2.25 GPa, which is a bulk modulus of 115 GPa. Each 1% of volume changes a by 0.59%, b by 0.21% and c by 0.23%, and the angles too.", "The r²SCAN gap changes by +142 meV when squeezed and by −143 meV when stretched, so dE/d ln V is −7.14 eV and dE/dP is 61.8 meV per GPa.", "The gap stays direct, so the least direct gap has nearly the same slope."]}, "run_times": {"this_property": ["r²SCAN relaxation in a fixed cell, 7 runs (22 atoms, 144 k-points): from 21 s (3 steps) to 58 s (6 steps) on 16 vCPUs, summing to 4.9 min.", "r²SCAN single point with band energies, 3 runs (22 atoms, 45 k-points, bands at 58 k-points): 11 to 12 s each on 16 vCPUs, summing to 35 s.", "Together these used 87 vCPU-minutes."]}}